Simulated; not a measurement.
{"formula": "Ru2TaGe", "space_group": "I4/mmm", "property": "optical response and colour of a metal", "method": {"name": "r²SCAN", "program": "dft", "known_error": "In our tests on 21 metals, its reflectance near 633 nm missed the measured one by 4 percentage points in the median, but by 19 to 28 in copper, TiN and AuAl₂, and in an earlier test by 38 in VN."}, "notes": ["The spectrum is that of independent particles, without local fields or spin–orbit coupling. The free electrons' damping isn't calculated, but taken as 0.1 eV. The transitions between bands are smeared by 0.1 eV, and their lifetimes, which would smooth peaks and dips, are left out.", "A reflectance is a flat surface's at normal incidence, and the colour is that of its mirror reflection in daylight. They and ε are means over polarisations. The film is free-standing and has that mean ε, and the sunlight is AM1.5G. The sphere is far smaller than the wavelength, and a value for a range is a mean over photon energy.", "The lowest plasmon is taken as the first energy at which ε₁ rises through zero with an ε₂ under 2, or under 5 if that zero is sharp. The strongest peak of energy loss can lie far higher. Over 8 eV ε₁ often grazes zero, so the plasmon can be many eV wide, and another zero could have counted. Its energy hasn't been tested against measurement."], "values": {"unscreened_plasma_energy_of_free_electrons_eV": 4.35, "least_unscreened_plasma_energy_over_polarisations_eV": 2.16, "polarisation_of_plasmon_and_onset": "along c", "lowest_plasmon_eV": 22.37, "interband_onset_eV": null, "reflectance_percent": {"450 nm": 54, "550 nm": 51, "633 nm": 50, "650 nm": 50}, "permittivity_at_633_nm": {"ε1": 23, "ε2": 20}, "interband_ε2": {"0.5 eV": 1.9, "0.75 eV": 2.7, "1 eV": 5.7, "1.25 eV": 7.0, "1.5 eV": 13, "2 eV": 20, "3 eV": 35, "5 eV": 14}, "colour_CIELAB": {"L*": 77, "a*": 0, "b*": -4, "C*": 4}, "sunlight_absorbed_by_an_opaque_piece_percent": 47, "daylight_through_a_10_nm_film_percent": 17, "width_of_hyperbolic_range_eV": 0.69, "absorption_of_a_small_sphere_in_water_um2_per_um3": {"400 to 700 nm": 5.3, "700 to 1350 nm": 3.6}, "mean_interband_ε2_from_800_to_2500_nm": 6.1}, "structure": {"cell": {"a": 4.149, "c": 6.809}, "sites": [["Ru", "4d", 0, 0.5, 0.25], ["Ta", "2a", 0, 0, 0], ["Ge", "2b", 0, 0, 0.5]], "relaxed_in": "r²SCAN", "starting_structure": "a calculated one from the Open Quantum Materials Database"}, "ground_state": {"method": "r²SCAN", "program": "dft", "energy_above_hull_meV_per_atom": 33, "magnetic_order": "none"}, "notes_on_the_results": {"notes": ["The free electrons' plasma energy is 4.35 eV (2.2 across c and 6.9 along c). The plasmon is given for light polarised along c, where the crystal conducts best. That polarisation's ε₁ first rises through zero at 1.24 eV, but with an ε₂ of 8.0 that is too damped to count as a plasmon. The lowest zero that is sharp, or has little loss, is the plasmon at 22.37 eV.", "Up to 8 eV, the mean ε₂ of the transitions between bands has a local peak of 35 at 3.0 eV. For light polarised along c, the ε₂ of the transitions between bands is already over 1 at 0.3 eV, the lowest energy that is looked at, so no onset is given. A clear window, in which it stays under 1 just above the plasmon, is looked for only where the plasmon lies under 5 eV.", "At 633 nm, by axis, ε is 27 + 24i across c and 16 + 12i along c. Depending on the polarisation, it reflects 54% across c and 42% along c, a contrast of 11 points by the unrounded values.", "Between 0.5 and 5 eV, a small sphere of it in water absorbs with its most prominent peak at 1.19 eV, where its cross-section for each volume is 6.4 μm² per μm³ and ε is −3.7 + 7.2i for the polarisation that absorbs most. By 5 eV that cross-section has risen further, to 39. The sphere's plasmon needs ε₁ near −3.5 and a small ε₂.", "From 0.45 eV to 1.14 eV the crystal is hyperbolic: ε₁ is negative for one polarisation and positive for another, and in both larger in size than ε₂. The loss matters least at 0.68 eV, where ε is 22 + 3.7i across c and −77 + 17i along c. Its lower end is set by the positive ε₁, and just beyond it ε is 6.6 + 6.8i across c. Its upper end is set by the negative ε₁, and just beyond it ε is −6.8 + 7.0i along c."]}, "run_times": {"this_property": ["r²SCAN single point with independent-particle optics (4 atoms, 1,024 k-points, 65 bands, k·p interpolation between the k-points): 49 s on 4 vCPUs (AMD EPYC)."]}}